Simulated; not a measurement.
{"formula": "BaCuF6", "space_group": "R-3m", "property": "magnetic moments under pressure", "method": {"name": "r²SCAN, from cells of slightly less and more volume with the shape and atoms relaxed, at 0 K", "program": "dft", "known_error": "In our tests of r²SCAN on three strongly magnetic metals, the net moment's fall with pressure was within 12% of the measured one in two of them, but three times too small in YFe₂, and in 29 crystals whose d ln m/d ln V was 1 or more, another meta-GGA found no magnetic order in half, and typically differed by a factor of two in the rest."}, "notes": ["The remaining notes are on the crystal's structure and ground state.", "Without a U, r²SCAN can turn an insulating oxide or halide with moments into a metal.", "r²SCAN can give a metal moments that are too large, or that the real one lacks, and can choose the wrong order."], "caution": "Some of these results are doubtful; see the notes after them.", "values": {"log_moment_slope_with_log_volume": 0.02, "hydrostatic_bulk_modulus_GPa": 57.5}, "structure": {"cell": {"a": 7.373, "c": 6.968}, "sites": [["Ba", "3a", 0, 0, 0], ["Cu", "3b", 0, 0, 0.5], ["F", "18h", 0.114, 0.886, 0.6572]], "relaxed_in": "r²SCAN", "starting_structure": "a calculated one, made by putting other elements into a structure from the Materials Project or the Crystallography Open Database and relaxing it with the learned potential PET-OMat"}, "ground_state": {"method": "r²SCAN", "program": "dft", "energy_above_hull_meV_per_atom": 11, "magnetic_order": "ferromagnetic", "kind_of_order_is_decided_in_this_method": false}, "notes_on_the_results": {"notes": ["With 2% less and more volume (steps of 0.02 in ln V), and the shape and atoms relaxed, in the same magnetic order, the pressure changes by +1.22 and −1.08 GPa, which is a bulk modulus of 57.5 GPa. Each 1% of volume changes a by 0.37% and c by 0.25%.", "The integral of the spin density's size, which is 0.14 μB per atom, changes by −0.03% when squeezed and by +0.03% when stretched, so d ln m/d ln V is 0.02. The net moment doesn't change.", "Its elastic constants didn't settle whether the structure is mechanically stable, and these results are for it with its symmetry kept.", "The remaining notes are on the crystal's structure and ground state.", "The magnetic order is undecided, since the lowest states are too close to rank with confidence.", "The Cu ions lie on a symmetry axis and, by a rough count from the net moment, may have their d level partly filled. Uniform strains that split it led to no clearly lower state, but no run started from a Jahn–Teller distortion that alternates from ion to ion. So r²SCAN could have missed a gap that needs such a distortion, or an order of the orbitals or charges."]}, "run_times": {"this_property": ["r²SCAN relaxation in a fixed cell, 5 runs (8 atoms, 10×10×10 k-mesh, spin-polarised): from 11 s (1 step) to 23 s (3 steps) on 16 vCPUs (AMD EPYC), summing to 78 s."]}}